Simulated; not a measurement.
{"formula": "MgFe3O(PO4)3", "space_group": "P2_1/m", "property": "magnetic ground state among collinear orders", "method": {"name": "r²SCAN+U (U = 2.5 eV on Fe)", "program": "dft", "known_error": "On oxides and halides with a U in our tests, it told rightly whether a magnet has a net moment or is an antiferromagnet in 158 of 184, missed measured ordered moments by 0.3 μB on average, and gave an order to 10 of 11 that really have none. Its competing phases and elements may have used any of our builds. Put on one zero, their energies agreed within 0.13 meV per atom in nine of ten, but about one magnetic run in fifty ended in another state."}, "notes": ["The moments are spins alone, and a site's is that within a sphere whose radius is about 0.4 of its atom's shortest bond.", "A label such as Fe1 counts that element's sites, in the structure's order.", "In our tests on oxides, the gap in r²SCAN with a U missed measured ones by 0.5 eV on average, and was about as often too wide as too narrow."], "caution": "Some of these results are doubtful; see the notes after them.", "structure": {"cell": {"a": 7.54, "b": 6.294, "c": 9.912, "beta": 100.49}, "sites": [["Mg", "2e", 0.3651, 0.25, 0.8128], ["Fe", "2a", 0, 0, 0], ["Fe", "2e", 0.3493, 0.25, 0.2107], ["Fe", "2e", 0.7854, 0.25, 0.427], ["P", "2e", 0.2196, 0.25, 0.5043], ["P", "2e", 0.6759, 0.25, 0.1046], ["P", "2e", 0.728, 0.25, 0.7573], ["O", "2e", 0.0306, 0.25, 0.4158], ["O", "2e", 0.122, 0.25, 0.099], ["O", "2e", 0.3553, 0.25, 0.4077], ["O", "2e", 0.4896, 0.25, 0.0139], ["O", "2e", 0.6251, 0.25, 0.2494], ["O", "2e", 0.7773, 0.25, 0.6163], ["O", "2e", 0.9062, 0.25, 0.8655], ["O", "4f", 0.2158, 0.5445, 0.9054], ["O", "4f", 0.2498, 0.0619, 0.6057], ["O", "4f", 0.3904, 0.5622, 0.2167]], "relaxed_in": "r²SCAN+U (U = 2.5 eV on Fe)", "starting_structure": "a calculated one from the Materials Project"}, "values": {"magnetic_order": "ferrimagnetic", "kind_of_order_is_decided_in_this_method": true, "net_moment_μB_per_formula_unit": 5.0, "magnetisation_T": 0.25, "site_moments_μB": {"Fe1": 4.02, "Fe2": -3.88, "Fe3": 3.92, "O1": 0.12, "O2": 0.06, "O3": -0.07, "O6": 0.09, "O7": 0.11, "O8": 0.06, "O9": 0.08, "O10": -0.06}, "list_of_orders": [{"order": "the ground state's order (spins opposed in none of the Fe1–Fe1 pairs at 3.15 Å, all of the Fe1–Fe2 pairs at 3.45 Å, all of the Fe2–Fe3 pairs at 3.58 Å, none of the Fe3–Fe3 pairs at 4.56 Å and all of the Fe2–Fe3 pairs at 5.01 Å)", "energy_meV_per_magnetic_atom": -74}, {"order": "spins opposed in none of the Fe1–Fe1 pairs at 3.15 Å, all of the Fe1–Fe2 pairs at 3.45 Å, all of the Fe2–Fe3 pairs at 3.58 Å, all of the Fe3–Fe3 pairs at 4.56 Å and all of the Fe2–Fe3 pairs at 5.01 Å", "energy_meV_per_magnetic_atom": -73}, {"order": "spins opposed in none of the Fe1–Fe1 pairs at 3.15 Å, all of the Fe1–Fe2 pairs at 3.45 Å, all of the Fe2–Fe3 pairs at 3.58 Å, all of the Fe3–Fe3 pairs at 4.56 Å and none of the Fe2–Fe3 pairs at 5.01 Å", "energy_meV_per_magnetic_atom": -73}, {"order": "spins opposed in all of the Fe1–Fe1 pairs at 3.15 Å, half of the Fe1–Fe2 pairs at 3.45 Å, all of the Fe2–Fe3 pairs at 3.58 Å, none of the Fe3–Fe3 pairs at 4.56 Å and all of the Fe2–Fe3 pairs at 5.01 Å", "energy_meV_per_magnetic_atom": -52}, {"order": "parallel spins", "energy_meV_per_magnetic_atom": 0}]}, "ground_state": {"method": "r²SCAN+U", "program": "dft", "energy_above_hull_meV_per_atom": 34}, "notes_on_the_results": {"notes": ["By their coarse meshes of k-points, the list's energies can be several meV off.", "Spins are parallel out to 3.15 Å, and opposed in all of the Fe1–Fe2 pairs at 3.43 Å and in all of the Fe2–Fe3 pairs at 3.58 Å.", "This is the lowest state found from 36 collinear starts. The list's distances and energies, per Fe, are from rougher runs with fewer k-points, on the structure relaxed from parallel spins. With the two compared states relaxed and with the full k-points, this state lies 76 meV per Fe below parallel spins. The list leaves out further states, from −72 up."]}}